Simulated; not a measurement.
{"material": "amorphous C₇₈Si₂₂ at 2.014 g/cm³", "family": "covalent amorphous films", "design": {"base": "C", "second": "Si", "second_percent": 22, "third": null, "third_percent": 0, "fourth": null, "fourth_percent": 0, "packing": 69}, "nominal_atomic_percent": {"C": 78.0, "Si": 22.0}, "method": "One cell of this glass, which learned potentials quenched from the melt and DFT then relaxed. One cell's values scatter about the glass's. Springs hindered gas molecules from forming while it was hot, and where there is Si they also hinder any O from bonding to C or H. The density is an input. So fast a quench leaves far more dangling bonds than a real film has, and the composition may really crystallise or unmix. VASP then calculated the cells in r²SCAN+rVV10 at one k-point, without spin. A cell counts as relaxed if no force is over 0.15 eV/Å. A learned potential proposes how the ions follow a strain or a field, and directions in which it slides are pinned. That can leave one cell's modulus a fifth too high. The moduli are Voigt's averages, an upper bound. Neighbours are counted within 0.4 Å of the sum of their covalent radii but not across four-membered rings, and their means are over the atoms other than hydrogen. The mean bond length averages each kind of bond's median, and leaves out bonds to hydrogen. The formation energy is from the elements' crystals and molecules, whose runs had their own cutoff and k-meshes, with no correction. The electrons' responses are plain r²SCAN's. The spectrum is of independent electrons on a finer mesh, with the empty bands raised by HSE06's shift. The index is at 633 nm, from ε∞ in a finite field, with that spectrum's dispersion. A defect's absorption can pull a cell's index below √ε∞.", "check_against_measurements": {"summary": "Against measurements on deposited films, at their measured densities, this method's mean error, and its root-mean-square error in a change, were: Young's modulus 15% high and 31% (9 cases, and 4 with no value); index 31% high and 76% (10 cases, and 7 with no value); dielectric constant κ 4% low and 23% (13 cases, and 1 with no value). Over amorphous materials of all sorts, they were 1% high and 2% for 50 bond lengths, and 1% high and 13% for 53 coordination numbers. The index did no better than predicting no change. No formation energy or thermal conductivity was compared.", "properties": {"Young's modulus": {"bar": "missed, with an error in a change of 31%, against a bar of 22% and 143% for predicting no change", "least_change_taken_as_resolved": "37%"}, "dielectric constant κ": {"bar": "missed, with an error in a change of 23%, against a bar of 15% and 40% for predicting no change", "least_change_taken_as_resolved": "27%"}, "mean bond length": {"bar": "missed, with an error in a change of 2.7% among films, against a bar of 2% and 22% for predicting no change", "least_change_taken_as_resolved": "4%"}, "mean coordination number": {"bar": "missed, with an error in a change of 13% (15% among films), against a bar of 10% and 69% for predicting no change", "least_change_taken_as_resolved": "17%"}}, "failed": {"refractive index": "an error in a change of 76%, against a bar of 3.5% and 18% for predicting no change"}}, "atoms_in_the_cell": {"C": 78, "Si": 22}, "density_g_per_cm3": 2.014, "youngs_modulus_gpa": 166.958, "mean_coordination": 3.14, "mean_bond_length_angstrom": 1.675, "formation_energy_ev_per_atom": 0.546, "pressure_gpa": -5.236, "bulk_modulus_gpa": 102.87, "shear_modulus_gpa": 67.897, "failures": [], "structure_from_the_learned_potential": {"cubic_cell_side_angstrom": 10.863, "positions_angstrom": {"C": [[1.713, 1.549, 7.444], [0.375, 10.182, 5.327], [4.138, 2.985, 7.301], [10.031, 10.085, 4.539], [3.073, 4.822, 4.386], [1.077, 6.258, 4.125], [9.365, 3.526, 1.662], [9.551, 0.553, 4.298], [9.359, 10.283, 8.749], [9.888, 7.617, 4.061], [2.299, 2.024, 0.253], [5.134, 0.928, 8.27], [8.1, 3.514, 1.982], [10.552, 3.311, 1.158], [2.725, 1.405, 8.589], [5.24, 5.95, 4.32], [7.906, 3.469, 5.097], [2.421, 5.048, 9.735], [7.968, 9.154, 3.679], [2.378, 2.783, 2.979], [1.224, 8.26, 6.919], [6.467, 2.275, 6.776], [2.604, 2.459, 9.728], [8.348, 0.74, 3.595], [5.665, 8.261, 3.834], [7.74, 2.677, 6.308], [4.452, 4.816, 4.669], [2.548, 0.001, 9.12], [7.561, 10.466, 3.231], [2.506, 6.128, 4.11], [5.75, 6.802, 7.874], [3.712, 10.156, 9.548], [1.397, 10.357, 1.65], [4.147, 0.139, 4.928], [9.314, 8.957, 4.107], [4.531, 6.63, 7.875], [6.643, 5.677, 4.395], [1.241, 8.428, 3.133], [0.707, 9.22, 2.082], [2.741, 3.753, 9.178], [6.387, 1.245, 7.745], [9.297, 3.853, 4.747], [7.064, 8.013, 3.834], [2.668, 10.644, 2.212], [6.33, 10.624, 2.324], [0.72, 0.71, 5.391], [5.826, 5.071, 0.443], [0.429, 7.458, 3.804], [10.54, 8.512, 1.296], [1.454, 7.357, 8.015], [6.746, 4.342, 4.877], [5.267, 3.03, 6.353], [8.214, 8.835, 0.21], [3.328, 9.627, 2.891], [3.295, 7.291, 3.866], [4.043, 1.733, 8.013], [9.33, 8.785, 0.876], [2.642, 8.457, 3.329], [3.195, 0.578, 5.598], [6.254, 10.435, 9.881], [1.942, 1.046, 6.183], [5.42, 3.9, 5.277], [1.159, 10.276, 9.347], [2.13, 3.66, 4.077], [9.043, 6.478, 4.251], [9.71, 5.215, 4.487], [0.919, 9.16, 6.132], [4.729, 7.202, 3.983], [10.642, 10.802, 8.729], [10.541, 1.516, 4.816], [0.767, 3.843, 4.521], [3.291, 3.985, 7.83], [0.273, 5.173, 4.456], [7.603, 6.695, 4.153], [5.261, 6.165, 0.273], [10.471, 2.972, 4.704], [5.04, 10.762, 9.306], [3.559, 8.803, 10.046]], "Si": [[9.046, 5.335, 8.047], [6.731, 3.439, 0.663], [3.333, 1.565, 1.968], [6.527, 9.526, 0.613], [7.653, 0.425, 8.903], [8.13, 2.518, 9.789], [10.614, 6.833, 8.919], [1.923, 5.393, 0.531], [8.993, 3.015, 7.629], [8.837, 8.535, 9.214], [0.522, 7.185, 0.242], [5.729, 1.618, 2.05], [7.548, 7.006, 7.937], [7.506, 2.42, 3.373], [0.021, 1.771, 8.212], [4.866, 7.961, 0.082], [2.88, 5.895, 8.144], [1.504, 3.304, 1.459], [1.791, 8.453, 9.635], [1.034, 0.524, 0.163], [4.991, 9.956, 3.552], [10.282, 2.155, 10.561]]}}, "structure_relaxed_by_dft": {"cubic_cell_side_angstrom": 10.863, "positions_angstrom": {"C": [[1.716, 1.546, 7.448], [0.385, 10.201, 5.333], [4.162, 2.974, 7.308], [10.027, 10.099, 4.541], [3.086, 4.807, 4.393], [1.088, 6.273, 4.147], [9.363, 3.578, 1.659], [9.556, 0.552, 4.297], [9.357, 10.293, 8.741], [9.885, 7.62, 4.069], [2.271, 2.028, 0.262], [5.141, 0.89, 8.251], [8.084, 3.568, 1.988], [10.539, 3.345, 1.167], [2.734, 1.41, 8.589], [5.253, 5.935, 4.272], [7.928, 3.516, 5.17], [2.472, 5.052, 9.761], [7.968, 9.157, 3.679], [2.347, 2.791, 2.977], [1.194, 8.276, 6.943], [6.476, 2.218, 6.75], [2.599, 2.454, 9.744], [8.358, 0.744, 3.579], [5.671, 8.257, 3.834], [7.758, 2.636, 6.293], [4.469, 4.807, 4.668], [2.56, 10.862, 9.102], [7.572, 10.468, 3.22], [2.516, 6.13, 4.118], [5.713, 6.849, 7.831], [3.698, 10.155, 9.549], [1.38, 10.342, 1.635], [4.172, 0.138, 4.947], [9.313, 8.963, 4.109], [4.494, 6.655, 7.834], [6.649, 5.661, 4.336], [1.242, 8.425, 3.125], [0.717, 9.19, 2.044], [2.77, 3.753, 9.204], [6.401, 1.17, 7.7], [9.303, 3.857, 4.75], [7.066, 8.008, 3.819], [2.644, 10.663, 2.213], [6.322, 10.617, 2.327], [0.746, 0.729, 5.369], [5.838, 5.067, 0.401], [0.437, 7.463, 3.819], [10.566, 8.435, 1.268], [1.407, 7.357, 8.01], [6.759, 4.32, 4.861], [5.289, 3.021, 6.382], [8.231, 8.856, 0.214], [3.317, 9.632, 2.861], [3.305, 7.296, 3.873], [4.069, 1.726, 8.012], [9.343, 8.719, 0.882], [2.64, 8.46, 3.316], [3.213, 0.599, 5.598], [6.243, 10.405, 9.883], [1.958, 1.075, 6.178], [5.439, 3.904, 5.293], [1.153, 10.295, 9.38], [2.13, 3.659, 4.094], [9.05, 6.479, 4.236], [9.723, 5.219, 4.491], [0.896, 9.188, 6.156], [4.735, 7.198, 3.971], [10.639, 10.827, 8.735], [10.564, 1.522, 4.795], [0.773, 3.857, 4.546], [3.296, 3.994, 7.849], [0.281, 5.183, 4.503], [7.605, 6.682, 4.12], [5.251, 6.158, 0.291], [10.479, 2.972, 4.702], [5.032, 10.733, 9.295], [3.525, 8.792, 10.059]], "Si": [[8.995, 5.384, 7.995], [6.753, 3.468, 0.658], [3.305, 1.577, 1.955], [6.503, 9.476, 0.617], [7.642, 0.404, 8.896], [8.114, 2.468, 9.823], [10.533, 6.838, 8.906], [2.123, 5.45, 0.599], [8.984, 3.01, 7.664], [8.859, 8.551, 9.23], [0.5, 7.075, 0.214], [5.698, 1.6, 2.001], [7.503, 7.054, 7.988], [7.498, 2.395, 3.29], [0.034, 1.811, 8.262], [4.807, 7.945, 0.125], [2.849, 5.894, 8.128], [1.5, 3.37, 1.44], [1.758, 8.439, 9.657], [1.008, 0.521, 0.176], [4.973, 9.966, 3.554], [10.262, 2.118, 10.603]]}}, "run_times": ["melt and quenches on learned NEPs in LAMMPS, and an anneal on PET-MAD-S 1.6, 6 runs (100 atoms): 4,911 to 5,621 s each on 4 vCPUs (AMD EPYC).", "r²SCAN+rVV10 relaxation in VASP, 5 runs (100 atoms): 514 to 1,153 s each on 16 vCPUs (AMD EPYC).", "r²SCAN response to a field in VASP, with no result, 2 runs: 66 to 87 s each on 16 vCPUs (AMD EPYC, Intel Xeon).", "r²SCAN+rVV10 elastic constants in VASP, 5 runs (100 atoms): 959 to 1,138 s each on 16 vCPUs (AMD EPYC).", "HSE06 levels in VASP, 3 runs (100 atoms): 106 to 127 s each on 16 vCPUs (AMD EPYC).", "r²SCAN optical spectrum in VASP, 3 runs (100 atoms): 332 to 632 s each on 16 vCPUs (AMD EPYC).", "r²SCAN response to a field in VASP (100 atoms): 2,713 s on 16 vCPUs (AMD EPYC).", "a step, with no result: 11,148 s on 16 vCPUs (AMD EPYC).", "r²SCAN+rVV10 force constants in VASP (100 atoms): 495 s on 16 vCPUs (AMD EPYC)."]}